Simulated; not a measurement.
{"material": "amorphous SiO₂/largely crystalline HfO₂ with an oxide layer of 50% La and 50% Tm", "family": "dipole layers between amorphous silica and largely crystalline hafnia", "design": {"dopant": "La", "codopant": "Tm", "share": 50}, "added_cations_1e14_per_cm2": {"La": 3.63, "Tm": 3.63}, "method": "Learned potentials made this structure. NEP89 quenched the two films, and PET-MAD relaxed them, and then, with every mass set to 25 u, melted the middle of the stack at 5000 K, held it at 3200 K for 4.5 ps, cooled it to 1400 K in 9 ps and then to 100 K, and relaxed it. r²SCAN in our DFT code at 500 eV (PAW, Γ point, dipole correction) then relaxed it for up to 12 steps, towards 0.12 eV/Å. Atoms tagged 0 stayed where the potentials put them, and those tagged 2 moved as one body. The undoped stacks' and crystalline oxides' values were calculated beforehand in our DFT code, with the same PAW files. A threshold shift is the vacuum step of a blank, which is the same stack with a layer of HfO₂, less this stack's. The learned potential is poor for open 4f shells, so it melted Lu in place of Tm, and only the DFT relaxation tells the two apart. There Tm is trivalent, with its 4f electrons held in the core, so their levels are left out of the gap.", "check_against_measurements": "This method missed its check: for six elements, differences between mean shifts were 0.32 V off, where 0.25 was allowed and predicting no change gives 0.44. That supports a large change's direction, and not its size. The other quantities are unchecked. No measured shift was compared for Tm.", "limits": "There is no silicon channel, gate metal or fixed charge, and the layer was put at the interface by hand. The potentials have no explicit long-range electrostatics. PET-MAD's energies favour large dipoles more than r²SCAN's do, so it probably exaggerates differences between layers. The slab's free faces can set its gap. The melt's height is fixed by an assumed volume for each oxide, which the added thickness mostly repeats.", "note": "This is one small glass. Its step scatters from glass to glass by 0.6 to 1.2 V, depending on the layer, so only the mean of many is a prediction. A state's shares are as our DFT code divides it among the atoms, and another division would give other shares.", "caution": "Some of these results are doubtful; see the notes after them.", "zero_of_the_shifts": "The blank only adds HfO₂ to HfO₂, which should shift nothing, yet its vacuum step lies 0.26 ± 0.05 V from that of the stack with no layer, for an unknown cause. So the zero of these shifts is unsure by about that much, and those from the blank were mostly more negative than the measured ones.", "threshold_shift_of_all_cells_V": {"mean": -0.441, "standard_error": 0.075, "cells": 128, "mean_from_the_stack_with_no_layer": -0.177}, "r2SCAN": {"vacuum_step_hafnia_less_silica_eV": -2.233, "slab_gap_eV": 3.387, "highest_filled_state_shares": {"O": 0.95, "Si": 0.02, "Hf": 0.01, "La": 0.01, "Tm": 0.02}, "lowest_empty_state_shares": {"O": 0.41, "Si": 0.0, "Hf": 0.59, "La": 0.0, "Tm": 0.0}, "threshold_shift_V": 0.868, "largest_force_left_eV_per_angstrom": 0.189, "dopants": {"La": {"effective_coordination_number": 5.15, "oxygen_bond_angstrom": 2.423, "share_of_its_oxygens_on_Si": 0.61, "share_of_its_oxygens_on_Hf": 0.43}, "Tm": {"effective_coordination_number": 5.05, "oxygen_bond_angstrom": 2.216, "share_of_its_oxygens_on_Si": 0.58, "share_of_its_oxygens_on_Hf": 0.42}}, "Si_O_Si_bridges": 40, "oxygens_on_one_Si": 16, "O_O_bonds": 0}, "structure_from_the_learned_potentials": {"cell_angstrom": [10.5, 10.5, 29.0], "elements": "O O O O O Si Si O Si Si Si Si O O O O O O Si O O O Si O Si Si O Si Si O O O O O O Si O O O O Si O O O O Si Si Si O O O Si Si Si O O O O O O O Si O O O Si O O Si Si O O Hf O O O Hf Hf O O O O Hf O O Hf O O Hf O Hf O O O Hf O O O O O Hf Hf O O O O O O O Hf O O O O O O O Hf Hf Hf Hf O O O O O Hf O O Hf Hf O O Hf Hf O O Hf Hf O Hf Hf O O O La La La O Tm O O La Tm Tm O Tm O O O O O O O", "tags": "00011101110100101100001110110011101000110001010010101100001001111000111112211211212111211122221112222112222221121112112221112222221211211211122111111111111111111111", "positions_angstrom": [[0.65, 7.372, 8.47], [7.923, 1.244, 8.698], [8.606, 9.774, 5.685], [4.011, 4.486, 13.501], [5.782, 1.178, 14.226], [7.996, 6.809, 9.845], [7.054, 9.508, 6.128], [6.709, 6.833, 10.76], [8.118, 2.831, 9.074], [5.23, 7.16, 11.346], [3.577, 5.791, 7.06], [6.412, 0.594, 12.873], [9.646, 9.429, 7.993], [1.666, 3.479, 5.133], [8.826, 8.217, 9.907], [0.365, 2.667, 7.231], [2.524, 4.069, 11.061], [10.426, 7.828, 12.389], [6.63, 6.561, 6.863], [2.725, 1.775, 6.755], [2.504, 6.864, 6.461], [7.392, 6.573, 8.308], [3.606, 8.832, 15.998], [2.412, 9.67, 15.205], [6.197, 3.074, 11.304], [6.426, 0.661, 8.436], [5.466, 0.407, 9.699], [0.03, 6.455, 11.563], [10.016, 9.482, 6.425], [9.395, 3.806, 5.361], [9.355, 3.038, 10.057], [0.165, 5.333, 12.799], [4.699, 8.485, 10.537], [0.58, 0.2, 6.242], [3.011, 0.007, 10.689], [1.262, 1.297, 7.245], [8.175, 3.65, 7.674], [7.003, 2.709, 5.434], [6.662, 3.21, 9.759], [9.228, 5.958, 10.626], [0.353, 3.848, 6.085], [1.536, 0.612, 8.673], [5.041, 6.431, 7.152], [0.511, 0.742, 11.322], [3.737, 4.37, 6.315], [9.635, 5.048, 14.07], [5.783, 1.675, 5.744], [3.136, 2.977, 5.75], [5.131, 10.374, 12.212], [4.432, 2.27, 5.016], [5.15, 9.276, 15.696], [7.929, 3.869, 6.087], [2.754, 5.486, 10.186], [1.485, 0.076, 10.209], [6.676, 9.743, 7.701], [6.801, 7.912, 5.958], [5.627, 1.62, 7.378], [6.175, 0.134, 5.302], [4.121, 6.068, 10.823], [0.434, 5.36, 6.702], [0.163, 8.031, 6.008], [10.226, 8.51, 9.141], [0.78, 9.123, 10.17], [5.455, 7.341, 12.931], [10.253, 6.771, 20.389], [0.928, 6.899, 6.914], [2.892, 5.455, 8.492], [7.207, 5.324, 5.976], [4.565, 10.071, 10.748], [3.42, 3.452, 12.398], [4.624, 2.706, 11.568], [1.395, 6.263, 10.684], [10.182, 4.677, 17.434], [1.509, 0.134, 21.971], [10.253, 8.239, 23.981], [7.084, 4.253, 19.506], [8.349, 6.05, 19.751], [3.256, 1.55, 22.454], [3.293, 8.813, 17.593], [0.016, 2.097, 20.292], [6.757, 0.181, 23.925], [9.089, 0.662, 18.804], [10.254, 6.799, 22.457], [10.455, 9.149, 17.117], [7.04, 1.803, 11.974], [9.58, 0.072, 15.952], [5.004, 7.914, 22.167], [1.241, 9.534, 19.498], [0.805, 0.819, 18.765], [6.528, 6.67, 20.337], [5.005, 9.387, 23.556], [8.516, 5.385, 21.971], [3.255, 0.181, 23.927], [8.502, 7.911, 22.169], [6.716, 4.226, 17.312], [7.639, 0.126, 16.267], [10.466, 0.758, 14.235], [6.751, 8.24, 23.984], [5.005, 2.665, 22.164], [6.757, 5.43, 23.926], [5.005, 4.136, 23.554], [1.289, 3.849, 20.232], [6.024, 9.697, 19.118], [10.258, 5.43, 23.931], [3.255, 5.432, 23.929], [3.256, 8.241, 23.982], [8.516, 0.134, 21.971], [1.508, 5.384, 21.972], [10.257, 0.179, 23.929], [8.506, 2.68, 19.546], [7.094, 1.479, 20.364], [8.506, 2.662, 22.169], [3.309, 3.989, 19.995], [1.268, 3.68, 18.266], [9.791, 4.429, 19.685], [1.505, 7.912, 22.17], [6.102, 5.506, 15.697], [3.628, 2.837, 17.913], [3.254, 6.801, 22.456], [6.753, 6.801, 22.457], [1.506, 9.386, 23.556], [6.736, 2.968, 15.738], [8.706, 3.173, 17.6], [9.414, 8.899, 14.75], [5.01, 0.138, 21.971], [10.257, 2.99, 23.978], [8.506, 9.385, 23.556], [6.754, 2.991, 23.98], [1.508, 2.662, 22.167], [1.508, 4.136, 23.556], [7.75, 10.05, 19.813], [3.258, 2.99, 23.98], [2.974, 3.548, 16.177], [4.802, 5.442, 19.88], [6.754, 1.552, 22.455], [2.649, 1.473, 19.238], [0.684, 1.228, 16.814], [8.509, 4.136, 23.555], [5.88, 1.102, 16.195], [8.628, 8.272, 19.234], [0.102, 8.062, 18.846], [10.257, 1.549, 22.454], [5.006, 5.386, 21.97], [5.638, 2.457, 17.891], [9.06, 3.579, 13.758], [0.798, 7.657, 15.449], [3.882, 9.322, 19.632], [6.89, 8.08, 14.542], [8.369, 6.04, 14.176], [3.98, 5.268, 15.453], [6.55, 4.398, 12.082], [0.024, 5.123, 15.442], [0.085, 2.91, 11.914], [2.183, 1.375, 15.148], [6.946, 4.3, 14.057], [4.769, 4.896, 17.913], [9.762, 9.818, 12.763], [3.22, 7.258, 15.511], [2.34, 2.473, 13.144], [3.838, 1.187, 16.61], [8.367, 5.736, 17.737], [7.609, 9.988, 13.043], [3.54, 6.88, 20.26], [0.587, 6.518, 17.657]]}, "structure_after_r2SCAN": {"cell_angstrom": [10.5, 10.5, 29.0], "elements": "O O O O O Si Si O Si Si Si Si O O O O O O Si O O O Si O Si Si O Si Si O O O O O O Si O O O O Si O O O O Si Si Si O O O Si Si Si O O O O O O O Si O O O Si O O Si Si O O Hf O O O Hf Hf O O O O Hf O O Hf O O Hf O Hf O O O Hf O O O O O Hf Hf O O O O O O O Hf O O O O O O O Hf Hf Hf Hf O O O O O Hf O O Hf Hf O O Hf Hf O O Hf Hf O Hf Hf O O O La La La O Tm O O La Tm Tm O Tm O O O O O O O", "tags": "00011101110100101100001110110011101000110001010010101100001001111000111112211211212111211122221112222112222221121112112221112222221211211211122111111111111111111111", "positions_angstrom": [[0.65, 7.372, 8.47], [7.923, 1.244, 8.698], [8.606, 9.774, 5.685], [4.142, 4.573, 13.386], [5.762, 1.397, 14.196], [7.993, 6.902, 9.815], [7.054, 9.508, 6.128], [6.717, 7.076, 10.724], [8.057, 2.835, 9.053], [5.227, 7.159, 11.355], [3.577, 5.791, 7.06], [6.301, 0.766, 12.82], [9.646, 9.429, 7.993], [1.666, 3.479, 5.133], [8.838, 8.321, 9.942], [0.365, 2.667, 7.231], [2.528, 4.155, 11.031], [10.428, 7.834, 12.355], [6.63, 6.561, 6.863], [2.725, 1.775, 6.755], [2.504, 6.864, 6.461], [7.392, 6.573, 8.308], [3.461, 9.037, 15.692], [2.364, 10.009, 14.944], [6.162, 3.132, 11.134], [6.426, 0.661, 8.436], [5.475, 0.343, 9.705], [0.035, 6.477, 11.476], [10.016, 9.482, 6.425], [9.395, 3.806, 5.361], [9.193, 3.099, 10.123], [0.052, 5.317, 12.657], [4.598, 8.537, 10.763], [0.58, 0.2, 6.242], [2.968, 0.077, 10.688], [1.262, 1.297, 7.245], [8.175, 3.65, 7.674], [7.003, 2.709, 5.434], [6.517, 3.122, 9.567], [9.243, 6.038, 10.508], [0.353, 3.848, 6.085], [1.536, 0.612, 8.673], [5.041, 6.431, 7.152], [0.414, 0.814, 11.185], [3.737, 4.37, 6.315], [9.436, 5.246, 13.89], [5.783, 1.675, 5.744], [3.136, 2.977, 5.75], [4.957, 10.592, 12.255], [4.432, 2.27, 5.016], [5.015, 9.345, 15.417], [7.929, 3.869, 6.087], [2.767, 5.535, 10.154], [1.46, 0.118, 10.194], [6.676, 9.743, 7.701], [6.801, 7.912, 5.958], [5.627, 1.62, 7.378], [6.175, 0.134, 5.302], [4.174, 6.085, 10.726], [0.434, 5.36, 6.702], [0.163, 8.031, 6.008], [10.249, 8.531, 9.137], [0.78, 9.143, 10.192], [5.48, 7.048, 12.951], [10.099, 7.469, 20.026], [0.928, 6.899, 6.914], [2.892, 5.455, 8.492], [7.207, 5.324, 5.976], [4.51, 10.136, 10.794], [3.427, 3.555, 12.312], [4.608, 2.792, 11.487], [1.442, 6.356, 10.67], [10.046, 5.198, 17.178], [1.333, 0.821, 21.583], [10.078, 8.926, 23.593], [6.963, 4.967, 19.215], [8.224, 6.769, 19.366], [3.08, 2.238, 22.067], [3.15, 9.017, 17.291], [-0.188, 2.779, 20.01], [6.582, 0.868, 23.538], [9.014, 1.335, 18.504], [10.078, 7.486, 22.07], [10.352, 9.45, 16.634], [6.986, 1.905, 11.878], [9.525, 0.425, 15.502], [4.829, 8.601, 21.78], [1.122, 10.273, 18.966], [0.653, 1.611, 18.417], [6.37, 7.398, 19.935], [4.83, 10.074, 23.168], [8.341, 6.072, 21.584], [3.08, 0.868, 23.54], [8.327, 8.598, 21.782], [6.619, 4.849, 17.024], [7.67, 0.648, 16.076], [10.074, 1.059, 13.695], [6.576, 8.927, 23.596], [4.829, 3.352, 21.776], [6.581, 6.117, 23.539], [4.83, 4.823, 23.167], [1.119, 4.498, 19.903], [5.981, 10.508, 18.487], [10.083, 6.117, 23.543], [3.08, 6.119, 23.541], [3.081, 8.928, 23.594], [8.341, 0.821, 21.584], [1.332, 6.071, 21.584], [10.082, 0.866, 23.541], [8.31, 3.355, 19.28], [6.933, 2.109, 20.011], [8.33, 3.349, 21.781], [3.128, 4.682, 19.62], [1.008, 3.95, 17.981], [9.668, 5.114, 19.359], [1.329, 8.599, 21.783], [6.001, 6.126, 15.51], [3.657, 3.359, 17.814], [3.078, 7.488, 22.069], [6.577, 7.488, 22.07], [1.33, 10.073, 23.169], [6.363, 3.565, 15.472], [8.507, 3.773, 17.32], [9.277, 9.196, 14.401], [4.835, 0.825, 21.583], [10.082, 3.676, 23.591], [8.33, 10.072, 23.169], [6.578, 3.678, 23.592], [1.333, 3.349, 21.78], [1.332, 4.822, 23.168], [7.665, 10.682, 19.369], [3.082, 3.677, 23.593], [2.961, 3.823, 16.032], [4.625, 6.187, 19.508], [6.579, 2.239, 22.068], [2.575, 2.078, 19.128], [0.612, 1.582, 16.411], [8.333, 4.823, 23.168], [5.941, 1.654, 16.141], [8.575, 8.936, 18.792], [0.104, 8.657, 18.421], [10.081, 2.236, 22.067], [4.831, 6.074, 21.582], [5.655, 3.059, 17.77], [8.729, 3.832, 13.737], [0.628, 7.905, 14.993], [3.763, 10.168, 19.032], [6.829, 8.299, 14.519], [8.295, 6.368, 13.888], [3.907, 5.61, 15.266], [6.614, 4.529, 11.695], [-0.113, 5.451, 15.207], [-0.172, 2.864, 12.045], [2.395, 1.694, 15.089], [6.598, 4.881, 13.678], [4.619, 5.436, 17.596], [9.525, 9.846, 12.342], [2.98, 7.509, 15.177], [2.36, 2.63, 13.122], [3.91, 1.486, 16.699], [8.254, 6.357, 17.376], [7.41, 10.074, 12.848], [3.354, 7.58, 19.901], [0.547, 6.935, 17.419]]}, "notes_on_the_results": {"known_limit": "Where our DFT code holds a lanthanide's 4f shell in the core, it uses pslibrary's PAW files with an added f projector. That projector was set by agreement with VASP, so a repeat in VASP isn't wholly independent. "}, "run_times": ["melt and quench of 2 cells with the learned potential PET-MAD, 64 runs (164 atoms): 2,121 to 5,505 s each on 4 vCPUs (AMD EPYC, Intel Xeon).", "r²SCAN relaxation in our DFT code, 128 runs (164 atoms): 119 to 1,366 s each on 16 vCPUs (AMD EPYC, Intel Xeon).", "HSE06 single point in our DFT code, 4 runs (164 atoms): 464 to 1,400 s each on 16 vCPUs (AMD EPYC, Intel Xeon)."]}